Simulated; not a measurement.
{"title": "Diffusion of Y through Ni₂Al₃, by Al vacancies", "series": ["Guests in Ni₂Al₃, on the Al site", "Y in intermetallic compounds, on a host atom's site"], "method": "Plane-wave PAW DFT in our DFT code, in a neutral periodic cell of the ideal crystal, of fixed size, at 0 K, with no zero-point energy or spin–orbit coupling. The learned potential PET-MAD-S 1.6 proposed starting structures, and gives none of the values. r²SCAN relaxed them with quicker settings: a 2×2×2 k-mesh, a smearing of 0.2 eV, coarser grids, larger cores for a host's late metals, and plane waves that fade out around 390 eV. r²SCAN's energies are single points at those structures, on a 6×6×6 mesh (interpolated from a coarser one) with that cutoff at 510 eV and a search for lower electronic and magnetic states, and are extrapolated from a smearing of 0.1 eV to none. PBEsol, RPBE and optB86b-vdW gave single points on the coarse mesh, with spin only where r²SCAN has moments and with those structures stretched to each one's own lattice, and take r²SCAN's correction for the mesh.", "search": "The potential found 26 forms and tried 83 paths between them. r²SCAN then made 24 relaxations, screened the saddles that could matter by single points, and made 9 climbing-image elastic bands, from bent starts. No saddle's vibrations were calculated. The search allows one vacancy, within 5.2 Å of the guest, and at most one host atom on a wrong site, so it leaves out clusters of vacancies. This is diffusion through the perfect lattice, while in a real film grain boundaries are often much faster.", "definitions": "The migration barrier is the highest saddle of the lowest path found on which the guest can travel without end, over the defect's lowest form. The pair has to travel as a whole, so the vacancy must also get round the guest, or leave it and come back. A binding energy is positive where the two attract. The activation energies are the highest saddle over the lone guest on its site, with and without the cost of making the vacancy, and hold at low temperature while few guests are paired. But where a vacancy costs less than the binding energy, most guests on these sites are paired in equilibrium, so the one with equilibrium vacancies counts from the pair, and equals the migration barrier. Clusters aren't allowed for. A guest that prefers another sort of site has to pay that difference too. A removed host atom goes to a reservoir at either of two limits. Each is where the host meets that pure element (face-centred cubic Ni; face-centred cubic Al) or, if that comes first, where the other element's vacancies cost nothing. Each method has its own limits, which are named as in r²SCAN. These are outer bounds, which ignore antisites, the host's other compounds and any that the guest would form. A relaxation volume is by how much the defect would swell the crystal at a fixed shape (which the bulk modulus also assumes), and directions are on the conventional cell's three axes.", "known_errors": "Against measurements, the main method's activation energies with equilibrium vacancies, taken at a pure element's chemical potential or midway between the two and not at these records' narrower limits, were 51% off on average (2.25 eV, and at worst 101% too high, for Mo in MoSi₂) for 10 cases in TiC, ZrC, NbC, NiAl, MoSi₂, TiSi₂, CoSi₂ and TiN, and 9 were too high. That misses our mark for the values. The other functionals erred alike. The cell's size and the search's limits explain a part. The rest, which wasn't tested, is probably that real samples are off stoichiometry, and diffuse by clusters of defects or along boundaries. So diffusion in a real film may be many decades faster. The barrier wasn't checked apart from the other terms. In tests, a final mesh 1.6 times as dense moved 9 barriers by 0.01 eV on average (0.4% of their size, and 0.03 eV at most), and 21 vacancies' formation energies by 0.03 eV on average (1.4% of their size, and 0.13 eV at most). Cells of twice the size moved 14 barriers by 0.09 eV on average (3.0% of their size, and 0.39 eV at most), and 12 vacancies' formation energies by 0.07 eV on average (2.3% of their size, and 0.29 eV at most). VASP in our DFT code's place moved 7 barriers by 0.01 eV on average (0.3% of their size, and 0.02 eV at most), and 4 vacancies' formation energies by 0.01 eV on average (0.3% of their size, and 0.02 eV at most). The search can miss a lower path or form. Of 53 routes that a test searched again, twice as hard and with other potentials, 4 ended with a saddle or a resting form over 0.1 eV lower, and 2 with one that much higher, by up to 23% of the barrier. Binding energies are less sure in proportion. The denser mesh moved 7 of them by 0.03 eV on average (9% of their size, and 0.06 eV at most), and the larger cells moved 10 by 0.04 eV (10%, and 0.14 eV at most).", "doubts": ["Some of these results are doubtful; see the notes after them."], "host": {"name": "Ni₂Al₃", "structure": "Ni₂Al₃ type", "space_group": "P-3m1 (164)", "r²SCAN lattice constants, Å": [4.005, 4.005, 4.869], "r²SCAN bulk modulus, GPa": 145, "supercell": "90 sites, at least 11.96 Å from their images", "formation energy, eV per atom": {"r²SCAN": -0.64, "PBEsol": -0.62, "RPBE": -0.6, "optB86b-vdW": -0.62}, "r²SCAN mean Bader charges, e": {"Ni": -2.75, "Al": 1.83}, "r²SCAN chemical potentials, in eV from the pure elements'": {"Ni-rich": {"Ni": 0.0, "Al": -1.06}, "Al-rich": {"Ni": -1.6, "Al": 0.0}}}, "values": {"migration barrier, eV": {"r²SCAN": 2.7, "PBEsol": 2.5, "RPBE": 2.36, "optB86b-vdW": 2.35}, "vacancy's formation energy, eV": {"against pure Al": {"r²SCAN": 3.22, "PBEsol": 3.15, "RPBE": 2.77, "optB86b-vdW": 2.96}, "Ni-rich": {"r²SCAN": 2.15, "PBEsol": 2.12, "RPBE": 1.78, "optB86b-vdW": 1.93}, "Al-rich": {"r²SCAN": 3.22, "PBEsol": 3.15, "RPBE": 2.77, "optB86b-vdW": 2.96}}, "activation energy with equilibrium vacancies, eV": {"Ni-rich": {"r²SCAN": 2.7, "PBEsol": 2.5, "RPBE": 2.36, "optB86b-vdW": 2.35}, "Al-rich": {"r²SCAN": 3.7, "PBEsol": 3.53, "RPBE": 3.22, "optB86b-vdW": 3.34}}, "binding energy of the lowest pair, eV": {"r²SCAN": 2.22, "PBEsol": 2.12, "RPBE": 1.92, "optB86b-vdW": 1.98}, "activation energy at a fixed concentration of vacancies, eV": {"r²SCAN": 0.48, "PBEsol": 0.38, "RPBE": 0.44, "optB86b-vdW": 0.38}, "the path's highest hop that moves the guest": {"in which": "an atom of Al moves 2.65 Å and the guest moves 1.78 Å", "its top over the lowest pair, eV": {"r²SCAN": 2.7, "PBEsol": 2.5, "RPBE": 2.36, "optB86b-vdW": 2.35}}, "directions": "That barrier is for travel within the (0 0 1) plane or any equivalent. A vacancy that goes further than 5.2 Å from the guest wasn't tried, and might open more directions at that barrier.", "migration barrier in all three dimensions (an upper bound), eV": {"r²SCAN": 3.08, "PBEsol": 2.85, "RPBE": 2.67, "optB86b-vdW": 2.7}, "agreement": "r²SCAN, PBEsol, RPBE and optB86b-vdW put the migration barrier from 2.35 to 2.70 eV, a spread of 13% of r²SCAN's value."}, "rates": {"about": "Each is log₁₀ of a rate in s⁻¹, as ν exp(−E/kT) with that functional's energy. ν is 3.7 THz, the frequency in a sine-shaped well of the limiting hop's r²SCAN height, length and mass. That leaves out the entropy and the number of equivalent hops, which can add two or more decades, and an error of 0.1 eV is 0.75 decades at 400 °C.", "one pair's passages over the highest saddle": {"100 °C": {"r²SCAN": -23.9, "PBEsol": -21.1, "RPBE": -19.3, "optB86b-vdW": -19.2}, "400 °C": {"r²SCAN": -7.7, "PBEsol": -6.1, "RPBE": -5.1, "optB86b-vdW": -5.1}, "800 °C": {"r²SCAN": -0.1, "PBEsol": 0.8, "RPBE": 1.5, "optB86b-vdW": 1.5}}}, "the lowest form, in r²SCAN": {"form": "The guest lies off the sites, 1.37 Å from the nearest. Empty or shared sites: Al (1.4 Å from the guest), Al (1.5 Å from the guest), Ni (1.7 Å from the guest). An atom of Ni (3.2 Å from the guest) lies off the sites, 2.48 Å from an atom of Al.", "guest's nearest atoms' distances, Å": {"Ni": [2.63, 3.15, 3.22], "Al": [3.11, 3.11, 3.11, 3.11, 3.32, 3.32, 3.37, 3.37]}, "guest's Bader charge, e": 1.69, "guest's Bader volume, Å³": 16.7, "guest's moment, μB": 0.0, "relaxation volume, Å³": -1.0, "atoms around the guest (x y z from it, Å)": "Ni 1.28 -0.74 2.17; Al -0.79 -1.90 -2.33; Al 1.25 1.64 -2.33; Al -2.98 -0.79 -0.42; Al -0.80 2.97 -0.42; Ni 1.21 -0.70 -2.83; Ni -2.77 1.60 0.36; Al 1.24 -2.91 1.01; Al 3.14 0.38 1.01; Al -0.77 -1.85 2.71; Al 1.21 1.59 2.71; Ni -2.76 -0.65 1.95; Ni -0.82 2.72 1.96"}, "the highest saddle, in r²SCAN": {"on a hop in which": "an atom of Al moves 2.65 Å and the guest moves 1.78 Å", "guest's nearest atoms' distances, Å": {"Ni": [2.51, 2.52, 2.58, 2.64, 2.96], "Al": [2.85, 2.86, 3.12, 3.14, 3.16, 3.27]}, "guest's Bader charge, e": 1.5, "guest's Bader volume, Å³": 14.8, "guest's moment, μB": 0.0, "relaxation volume, Å³": 10.4, "atoms around the guest (x y z from it, Å)": "Ni -0.46 -2.26 -1.00; Ni 1.71 1.59 -0.95; Ni -0.53 0.47 -2.48; Ni -0.40 0.25 2.60; Al -0.48 -2.32 1.58; Al 1.76 1.61 1.58; Ni -2.42 1.41 -0.96; Al -2.40 -0.92 -1.78; Al -0.42 2.66 -1.61; Al -2.40 1.42 1.49; Al 0.89 -1.26 -2.88"}, "path": {"about": "Energies here are r²SCAN's with the quicker settings, over form A, which is the lowest with the final ones. These hops can be repeated without end, and each round advances the guest by 2.0 Å along [1 0 0] on average.", "forms": {"A": {"energy, eV": 0.0, "form": "The guest lies off the sites, 1.37 Å from the nearest. Empty or shared sites: Al (1.4 Å from the guest), Al (1.5 Å from the guest), Ni (1.7 Å from the guest). An atom of Ni (3.2 Å from the guest) lies off the sites, 2.48 Å from an atom of Al."}, "B": {"energy, eV": 1.39, "form": "The guest lies off the sites, 1.28 Å from the nearest. Empty sites: Al (1.3 Å from the guest), Al (1.8 Å from the guest)."}, "C": {"energy, eV": 2.24, "form": "The guest is on a site of Al, 0.14 Å from its centre. Empty site: Al (4.2 Å from the guest)."}, "D": {"energy, eV": 2.33, "form": "The guest is on a site of Al, 0.06 Å from its centre. Empty site: Al (3.9 Å from the guest)."}}, "hops": [{"from": "B", "to": "C", "in which": "an atom of Al moves 2.65 Å and the guest moves 1.78 Å", "top, eV": 2.76}, {"from": "C", "to": "B", "in which": "an atom of Al moves 2.65 Å and the guest moves 1.78 Å", "top, eV": 2.76}, {"from": "B", "to": "D", "in which": "an atom of Al moves 2.7 Å and the guest moves 1.26 Å", "top, eV": 2.67}, {"from": "D", "to": "B", "in which": "an atom of Al moves 2.7 Å and the guest moves 1.26 Å", "top, eV": 2.67}]}, "notes_on_the_results": {"doubts": ["The host's atoms are arranged otherwise in the lowest pair than round the lone vacancy. The other methods take r²SCAN's choice for each, which may itself make their binding energies differ."]}, "run_times": ["r²SCAN relaxation of the perfect supercell, in our DFT code (90 atoms): 26 s on 16 vCPUs (AMD EPYC).", "r²SCAN single points at the full cutoff, on the fine mesh with a search for lower electronic states, and on the coarse mesh, in our DFT code, 8 runs (89 to 90 atoms): 25 to 30 s each on one H100.", "single points in PBEsol, RPBE, optB86b-vdW, in our DFT code, 4 runs (89 to 90 atoms): 9 to 24 s each on one H100.", "relaxations of a reference crystal or molecule in each functional, in our DFT code, 8 runs (1 to 5 atoms): 6 to 34 s each on 8 vCPUs (AMD EPYC, Intel Xeon).", "a search for forms and paths with the learned potential PET-MAD-S 1.6, which only proposes structures (89 atoms): 992 s on 8 vCPUs (AMD EPYC).", "a stretch of the search for the lowest path, which is many r²SCAN relaxations and elastic bands, in our DFT code (89 atoms): 210 s on one H100.", "a search for single sites' forms with the learned potential PET-MAD-S 1.6, which only proposes structures, 2 runs (89 to 90 atoms): 79 to 449 s each on 4 vCPUs (AMD EPYC, Intel Xeon).", "r²SCAN relaxations of one site, in our DFT code, 2 runs (89 to 90 atoms): 64 to 208 s each on 8 vCPUs (AMD EPYC, AMD EPYC 9755)."]}